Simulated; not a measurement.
{"property": "formation energy and charge levels of a defect in a 2D semiconductor or insulator", "host": "monolayer MoS₂ (2H)", "formula": "MoS2", "defect": "Os on a site of Mo", "symbol": "Os_Mo", "series": ["Atoms on a site of Mo, in monolayer MoS₂, with what is put in changing", "Monolayers with Os on the site of a cation, with the host changing"], "method": "Plane-wave PAW DFT in our DFT code, on a free-standing monolayer that repeats only in its plane, with no symmetry and no vibrations. r²SCAN+rVV10 made 81 rough relaxations in a cell of 48 sites at one k-point, from different sites, remade bonds, random moves and net spins, and from the lowest neutral shapes among 120 relaxations in the learned potential PET-MAD and in another. r²SCAN+rVV10 relaxed the lowest few at each charge in the main cell of 108 sites at Γ, and HSE06, which has no dispersion here, relaxed the lowest few of those, and each charge's shape at the next. r²SCAN+rVV10 also tried HSE06's lowest. rev-vdW-DF2 relaxed only r²SCAN+rVV10's lowest, or failing that HSE06's. Each of these three functionals has its own lattice, which is held. Forces were brought under 0.025 eV/Å. The charges from −2 to +2 were tried. The screened hybrid is a single point on HSE06's structure. It is r²SCAN with a share of exact exchange that follows the sheet's calculated screening, from 6% at short range to 100% at long range. Spin–orbit coupling is only in the values that name it, which are single points with any moment along the normal. Each listed charge's lowest state in the main cell was tested by our DFT code's search for lower electronic states. A charged cell is corrected to a lone defect by our own form of the dielectric-slab correction (after Komsa and others, Phys. Rev. X 4, 031044), with r²SCAN+rVV10's static polarisabilities and the far atoms' potentials.", "lab_check_and_known_error": "This kind missed its lab check for levels, sites and ionisation energies, and passed it for the type of doping. The levels were measured by tunnelling in Mo and W dichalcogenides on substrates, while these sheets are free, and are themselves uncertain by 0.1 to 0.35 eV. With spin–orbit shifts added, HSE06's one-electron levels missed 21 measured depths by 0.30 eV on average (14% of the gap, against a mark of 10%), mostly by being shallower, and ordered 87% of clearly different pairs rightly. Its charge transition levels missed 12 by 0.29 eV (15%), the screened hybrid's by 0.27 (14%), and both ordered only 55% rightly. HSE06 had the measured type of doping in 24 of 26 cases, and the site, shape or spin in 10 of 14, some of them measured on thicker crystals, and two hosts' ionisation energies missed by 3% on average. Before doubtful measurements were set aside those were 25 of 29, 10 of 15 and, for three hosts, 6%. No formation energy was checked against a measurement. In r²SCAN+rVV10, and mostly in Mo and W dichalcogenides, a cell about twice as large moved formation energies and levels by 0.02 eV on average (under 1% of the mean energy or gap), though a shallow carrier's can move by 0.2. In that functional VASP repeated 49 formation energies to 0.02 eV on average (0.7% of their mean size), and 99 levels to under 0.01 eV (0.3% of the gap). In 59 cases from across this kind, a search with three times the starts found an HSE06 state that was over 0.1 eV lower (4% of a typical gap) at 10 of 195 charges, by up to 0.85 eV, though at none in a Mo or W dichalcogenide.", "definitions": "A defect counts as named while its guests stay near their sites and no other atom leaves its own by most of a bond. Other defects of the same atoms, such as swaps, weren't searched in full. Charge transition levels are thermodynamic, between the lowest shapes and spins found at each charge, and include the weakly screened energy of charging a sheet in vacuum. Of the band gaps, only the screened hybrid's and G₀W₀'s have that energy too, so a level just beyond another method's edge (a negative depth) can be inside a free sheet's gap. The screened hybrid's depths can be a few tenths of an eV too large, as its gap is mostly wider than G₀W₀'s and lacks spin–orbit coupling. A substrate or a dielectric would narrow the gap, and make donors and acceptors shallower. A carrier spreads over the cell if its mean weight on the outer half of the atoms is over 60% of that on all. A charge that is only such a carrier isn't counted, and a method that doesn't hold a charge has no value for its levels. A defect that is positive at mid-gap acts as a donor, and one that is negative as an acceptor, while a neutral one may still be a deep trap. There two charges are given where a level lies within 0.1 eV, and a neutral defect's spread carrier counts as given up. The screening length is 2π times the in-plane polarisability. One-electron levels are Kohn–Sham eigenvalues above that method's valence band, aligned by the far atoms with no charge correction. They're among the ten bands on either side of the last filled one, less those that spread over the cell. Without spin or spin–orbit coupling each holds two electrons. HSE06's solid reservoirs have r²SCAN+rVV10's cells, which are scaled to its own minimum unless they hold layers, chains or molecules. In a limit that is rich in one of the host's elements, the monolayer sets the other's, and no further compound is considered. A method in which the monolayer is unstable against its elements has no such limits. Heights count from the bent sheet, and nearest atoms are in Å from the defect's middle, with z along the normal. Moments are Hirshfeld's. A small v is a vacancy.", "notes": ["HSE06 suits metals poorly, so its formation energies that rest on metallic Os are less sure, though the levels don't rest on that. In HSE06, r²SCAN+rVV10 and rev-vdW-DF2 that metal has a cohesion of about 7.5, 8.6 and 8.7 eV an atom.", "In HSE06 the level to the charge -2 lies well inside the conduction band, and isn't listed."], "host_values": {"lattice_constants_Å": {"HSE06": [3.15], "r²SCAN+rVV10": [3.172], "rev-vdW-DF2": [3.17]}, "bonds_in_HSE06_Å": {"Mo–S": [2.39]}, "band_gap_eV": {"HSE06": 2.22, "screened hybrid": 2.75, "r²SCAN+rVV10": 1.77, "rev-vdW-DF2": 1.73, "r²SCAN+rVV10 with spin–orbit coupling": 1.73, "G₀W₀ from r²SCAN, on HSE06's structure": 2.49}, "valence_band_from_the_vacuum_eV": {"HSE06": -6.38, "screened hybrid": -6.66, "r²SCAN+rVV10": -6.16, "rev-vdW-DF2": -6.16, "r²SCAN+rVV10 with spin–orbit coupling": -6.12}, "static_screening_length_in_r²SCAN+rVV10_Å": 42.2, "formation_energy_eV_per_formula_unit": {"HSE06": -2.92, "r²SCAN+rVV10": -2.78, "rev-vdW-DF2": -2.68}}, "formation_energy_when_neutral_eV": {"from hcp Os and bcc Mo": {"HSE06": 3.3, "r²SCAN+rVV10": 3.44, "rev-vdW-DF2": 3.32}, "on the two limits": "They are lower bounds, since a guest's own compounds with the host's elements may form first, which can raise them by several eV.", "Mo-rich, with Os from hcp Os": {"HSE06": 3.3, "r²SCAN+rVV10": 3.44, "rev-vdW-DF2": 3.32}, "S-rich, with Os from hcp Os": {"HSE06": 0.38, "r²SCAN+rVV10": 0.66, "rev-vdW-DF2": 0.65}}, "charge_with_the_Fermi_level_at_mid_gap": {"HSE06": "+1 or 0", "screened hybrid": "+1 or 0", "r²SCAN+rVV10": "+1 or 0", "rev-vdW-DF2": "0"}, "charges_stable_within_the_gap": {"HSE06": [2, 1, 0], "screened hybrid": [2, 1, 0, -1]}, "charge_transition_levels": [{"transition": "(+2/+1)", "from_the_vacuum_eV": {"HSE06": -6.18, "screened hybrid": -6.15, "r²SCAN+rVV10": -6.18, "rev-vdW-DF2": -6.16, "r²SCAN+rVV10 with spin–orbit coupling": -6.19}, "above_the_valence_band_eV": {"HSE06": 0.2, "screened hybrid": 0.51, "r²SCAN+rVV10": -0.02, "rev-vdW-DF2": 0.0, "r²SCAN+rVV10 with spin–orbit coupling": -0.07}, "below_the_conduction_band_eV": {"HSE06": 2.02, "screened hybrid": 2.25, "r²SCAN+rVV10": 1.78, "rev-vdW-DF2": 1.73, "r²SCAN+rVV10 with spin–orbit coupling": 1.8}}, {"transition": "(+1/0)", "from_the_vacuum_eV": {"HSE06": -5.36, "screened hybrid": -5.31, "r²SCAN+rVV10": -5.33, "rev-vdW-DF2": -5.42, "r²SCAN+rVV10 with spin–orbit coupling": -5.34}, "above_the_valence_band_eV": {"HSE06": 1.02, "screened hybrid": 1.35, "r²SCAN+rVV10": 0.83, "rev-vdW-DF2": 0.75, "r²SCAN+rVV10 with spin–orbit coupling": 0.78}, "below_the_conduction_band_eV": {"HSE06": 1.21, "screened hybrid": 1.4, "r²SCAN+rVV10": 0.94, "rev-vdW-DF2": 0.98, "r²SCAN+rVV10 with spin–orbit coupling": 0.95}}, {"transition": "(0/-1)", "from_the_vacuum_eV": {"HSE06": -4.11, "screened hybrid": -4.11, "r²SCAN+rVV10": -4.2, "rev-vdW-DF2": -4.21, "r²SCAN+rVV10 with spin–orbit coupling": -4.22}, "above_the_valence_band_eV": {"HSE06": 2.27, "screened hybrid": 2.55, "r²SCAN+rVV10": 1.96, "rev-vdW-DF2": 1.95, "r²SCAN+rVV10 with spin–orbit coupling": 1.9}, "below_the_conduction_band_eV": {"HSE06": -0.05, "screened hybrid": 0.2, "r²SCAN+rVV10": -0.19, "rev-vdW-DF2": -0.22, "r²SCAN+rVV10 with spin–orbit coupling": -0.17}}], "agreement_of_the_methods": "HSE06, r²SCAN+rVV10 and rev-vdW-DF2 agree on the sign of the formation energy from the elements, and span 0.14 eV, or 4% of the largest. HSE06, screened hybrid, r²SCAN+rVV10 and rev-vdW-DF2 agree on its charge at mid-gap, though a level lies close to there. From the vacuum, the 4 functionals' (+2/+1) levels span 0.03 eV, or 1% of HSE06's gap. From the vacuum, the 4 functionals' (+1/0) levels span 0.11 eV, or 5% of HSE06's gap. From the vacuum, the 4 functionals' (0/-1) levels span 0.10 eV, or 5% of HSE06's gap.", "states": [{"charge": 2, "method": "HSE06", "net_spin_μB": 0, "structure": "One Os lies on a site of Mo, with 6 S at 2.36 Å and 6 Mo at 3.15 Å.", "Bader_charges_e": ["Os +0.60"], "one_electron_levels_in_the_gap_eV": {"HSE06": ["1.61: empty, 58% on Mo, 25% on S, 18% on Os", "1.81 (×2): empty, 39% on S, 36% on Mo, 25% on Os"], "r²SCAN+rVV10 with spin–orbit coupling": ["1.06 (×2): empty", "1.10 (×2): empty", "1.39 (×2): empty"]}, "charge_correction_eV": 3.02, "nearest_atoms": ["Os 0.00 0.00 0.00", "S -1.56 -0.90 1.53", "S -1.56 -0.90 -1.53", "S 0.00 1.80 1.53", "S 0.00 1.80 -1.53", "S 1.56 -0.90 1.53", "S 1.56 -0.90 -1.53", "Mo -1.57 -2.73 0.00", "Mo -1.57 2.73 0.00", "Mo 1.57 2.73 0.00", "Mo -3.15 0.00 0.00", "Mo 1.57 -2.73 0.00", "Mo 3.15 0.00 0.00"]}, {"charge": 1, "method": "HSE06", "net_spin_μB": 1, "structure": "One Os lies 0.16 Å sideways from a site of Mo, with 6 S at 2.33 (×2) and 2.38 (×4) Å and 6 Mo at 3.03 (×2), 3.13 (×2) and 3.34 (×2) Å.", "largest_moments_μB": ["Os 0.29", "Mo 0.29", "Mo 0.29"], "Bader_charges_e": ["Os +0.64"], "one_electron_levels_in_the_gap_eV": {"HSE06": ["0.71: up, filled, 46% on Mo, 33% on S, 20% on Os", "1.95: up, empty, 54% on Mo, 28% on S, 18% on Os", "2.07: up, empty, 68% on Mo, 26% on S, 7% on Os", "1.82: down, empty, 57% on Mo, 26% on S, 17% on Os", "2.03: down, empty, 44% on Mo, 34% on S, 22% on Os"], "r²SCAN+rVV10 with spin–orbit coupling": ["0.77: filled", "1.29: empty", "1.35: empty", "1.40: empty", "1.57: empty", "1.72: empty"]}, "charge_correction_eV": 0.76, "nearest_atoms": ["Os 0.00 0.00 0.00", "S -0.16 1.84 1.51", "S -0.16 1.84 -1.51", "S -1.67 -0.78 1.51", "S -1.67 -0.78 -1.51", "S 1.50 -0.86 1.57", "S 1.50 -0.86 -1.57", "Mo 1.47 -2.66 0.00", "Mo 3.03 0.06 0.00", "Mo 1.43 2.78 0.00", "Mo -1.70 -2.63 0.00", "Mo -1.77 2.83 0.00", "Mo -3.34 0.11 0.00"]}, {"charge": 0, "method": "HSE06", "net_spin_μB": 0, "structure": "One Os lies 0.30 Å sideways from a site of Mo, with 6 S at 2.31 (×2) and 2.39 (×4) Å and 6 Mo at 2.93 (×2), 3.12 (×2) and 3.51 (×2) Å.", "Bader_charges_e": ["Os +0.62"], "one_electron_levels_in_the_gap_eV": {"HSE06": ["0.87: filled, 51% on Mo, 32% on S, 18% on Os", "2.14: empty, 65% on Mo, 24% on S, 11% on Os"], "r²SCAN+rVV10 with spin–orbit coupling": ["0.93 (×2): filled", "1.59 (×2): empty"]}, "nearest_atoms": ["Os 0.00 0.00 0.00", "S 1.77 -0.65 1.47", "S 1.77 -0.65 -1.47", "S 0.32 1.86 1.47", "S 0.32 1.86 -1.47", "S -1.44 -0.83 1.60", "S -1.44 -0.83 -1.60", "Mo -2.93 0.10 0.00", "Mo -1.38 -2.59 0.00", "Mo 1.81 -2.54 0.00", "Mo -1.29 2.84 0.00", "Mo 3.50 0.23 0.00", "Mo 1.95 2.91 0.00"], "next_states_found": [{"higher_by_eV": {"HSE06": 0.26}, "net_spin_μB": 2, "structure": "One Os lies 0.17 Å sideways from a site of Mo, with 6 S at 2.35 (×4) and 2.39 (×2) Å and 6 Mo at 3.02 (×2), 3.21 (×2) and 3.34 (×2) Å."}, {"higher_by_eV": {"HSE06": 0.31}, "net_spin_μB": 0, "structure": "One Os lies 0.16 Å sideways from a site of Mo, with 6 S at 2.35 (×4) and 2.39 (×2) Å and 6 Mo at 3.03 (×2), 3.20 (×2) and 3.34 (×2) Å. Its moments are opposed (a broken-symmetry state), so this isn't a true gap between multiplets."}]}, {"charge": -1, "method": "HSE06", "net_spin_μB": 1, "structure": "One Os lies 0.32 Å sideways from a site of Mo, with 6 S at 2.31 (×2), 2.37 (×2) and 2.41 (×2) Å and 6 Mo at 2.89, 2.98, 3.03, 3.33, 3.48 and 3.54 Å.", "largest_moments_μB": ["Mo 0.57", "Os 0.22", "Mo -0.08", "Mo -0.07", "Mo 0.07", "Mo 0.06"], "Bader_charges_e": ["Os +0.64"], "one_electron_levels_in_the_gap_eV": {"HSE06": ["1.04: up, filled, 48% on Mo, 32% on S, 20% on Os", "1.46: up, filled, 54% on Mo, 30% on S, 16% on Os", "1.08: down, filled, 48% on Mo, 31% on S, 21% on Os"], "r²SCAN+rVV10 with spin–orbit coupling": ["1.07: filled", "1.11: filled", "1.44: filled"]}, "charge_correction_eV": 0.75, "nearest_atoms": ["Os 0.00 0.00 0.00", "S 0.23 1.92 1.44", "S 0.23 1.92 -1.44", "S 1.76 -0.58 1.48", "S 1.76 -0.58 -1.49", "S -1.49 -0.75 1.60", "S -1.49 -0.75 -1.60", "Mo -1.42 -2.52 0.00", "Mo -2.97 0.18 0.00", "Mo 1.78 -2.46 0.00", "Mo -1.37 3.04 0.00", "Mo 1.87 3.00 0.00", "Mo 3.46 0.31 0.00"], "next_states_found": [{"higher_by_eV": {"HSE06": 0.31}, "net_spin_μB": 3, "structure": "One Os lies 0.19 Å sideways from a site of Mo, with 6 S at 2.33 (×2), 2.37 (×2) and 2.39 (×2) Å and 6 Mo at 2.98, 3.07, 3.09, 3.31, 3.39 and 3.44 Å."}]}], "lowest_neutral_shapes_of_the_search": [{"method": "r²SCAN+rVV10, roughly, in the small cell", "above_the_lowest_eV": 0.0, "net_spin_μB": 0, "structure": "One Os lies 0.28 Å sideways from a site of Mo, with 6 S at 2.32 (×2) and 2.40 (×4) Å and 6 Mo at 2.96 (×2), 3.15 (×2) and 3.51 (×2) Å."}, {"method": "r²SCAN+rVV10, roughly, in the small cell", "above_the_lowest_eV": 0.68, "net_spin_μB": 0, "structure": "One Os lies 0.24 Å along the normal and 0.16 Å sideways from a site of Mo, with 5 S at 2.31 (×3) and 2.37 (×2) Å and 6 Mo at 3.06 (×2), 3.19 (×2) and 3.30 (×2) Å. From it, that site's other neighbours are 1 S at 3.12 Å."}], "run_times": ["r²SCAN+rVV10 single point in our DFT code (48 atoms): 16 s on 4 vCPUs (AMD EPYC).", "r²SCAN+rVV10 rough relaxations of the search, up to eight in turn, in our DFT code, 18 runs (48 atoms): 37 to 814 s each on 4 vCPUs (AMD EPYC, Intel Xeon).", "relaxations with a learned potential, and not DFT (48 atoms): 7 s on one shared H100.", "relaxations with the learned potential PET-MAD, and not DFT (48 atoms): 146 s on 16 vCPUs (AMD EPYC).", "r²SCAN+rVV10 single point in our DFT code, 7 runs (108 atoms): 28 to 107 s each on 16 vCPUs (AMD EPYC, Intel Xeon).", "r²SCAN+rVV10 relaxation in our DFT code, 9 runs (108 atoms): 57 to 303 s each on 16 vCPUs (AMD EPYC, AMD EPYC 9755, Intel Xeon).", "HSE06 single point in our DFT code (108 atoms): 13 s on one H200.", "HSE06 relaxation in our DFT code, 13 runs (108 atoms): 10 to 24 s each on one H200.", "HSE06 relaxation in our DFT code, 3 runs (108 atoms): 353 to 635 s each on 16 vCPUs (AMD EPYC, AMD EPYC 9755, Intel Xeon).", "HSE06 search for a lower electronic state in our DFT code, 4 runs (108 atoms): 28 to 45 s each on one H200.", "r²SCAN+rVV10 search for a lower electronic state in our DFT code, 5 runs (108 atoms): 338 to 500 s each on 16 vCPUs (AMD EPYC, Intel Xeon).", "screened hybrid single point in our DFT code (108 atoms): 24 s on one H200.", "screened hybrid single point with a search for a lower electronic state in our DFT code, 4 runs (108 atoms): 39 to 139 s each on one H200.", "rev-vdW-DF2 single point in our DFT code (108 atoms): 21 s on 16 vCPUs (AMD EPYC).", "rev-vdW-DF2 relaxation with a search for a lower electronic state in our DFT code, 5 runs (108 atoms): 78 to 184 s each on 16 vCPUs (AMD EPYC, Intel Xeon).", "r²SCAN+rVV10 spin–orbit single point in our DFT code (108 atoms): 11 s on one H200.", "r²SCAN+rVV10 spin–orbit single point with a search for a lower electronic state in our DFT code, 4 runs (108 atoms): 17 to 39 s each on one H200.", "HSE06 search for a lower electronic state in our DFT code (108 atoms): 8,097 s on 16 vCPUs (AMD EPYC).", "screened hybrid single point with a search for a lower electronic state in our DFT code (108 atoms): 50 s on one H100.", "r²SCAN+rVV10 spin–orbit single point with a search for a lower electronic state in our DFT code (108 atoms): 20 s on one H100."]}